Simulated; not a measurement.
{"formula": "La2ZnMnO6", "space_group": "P2_1/c", "property": "altermagnetism and spin splitting", "method": {"name": "r²SCAN+U (U = 1.7 eV on Mn)", "program": "dft", "known_error": "Its classing of a given order agreed with a second analysis for all 137 antiferromagnets in our tests, so it is as sure as the calculated order and structure."}, "notes": ["These values belong to the calculated collinear order, which may well not be the real one, and another order would have others.", "The remaining notes are on the crystal's structure and ground state.", "In our tests on oxides, the gap in r²SCAN with a U missed measured ones by 0.5 eV on average, and was about as often too wide as too narrow.", "r²SCAN+U can choose the wrong magnetic order, or give one to a crystal that really has none."], "structure": {"cell": {"a": 5.529, "b": 5.511, "c": 9.534, "beta": 125.23}, "sites": [["La", "4e", 0.2557, 0.0271, 0.7499], ["Zn", "2a", 0, 0, 0], ["Mn", "2d", 0.5, 0, 0.5], ["O", "4e", 0.1892, 0.0113, 0.2607], ["O", "4e", 0.2712, 0.7121, 0.038], ["O", "4e", 0.3288, 0.2305, 0.0388]], "relaxed_in": "r²SCAN+U (U = 1.7 eV on Mn)", "starting_structure": "a guess, made by putting other elements into another crystal's structure, and relaxing or resizing it with learned potentials"}, "values": {"is_altermagnet": false, "largest_spin_moment_within_a_sphere_μB": 2.62, "best_other_order_less_best_altermagnet_meV_per_magnetic_atom": -1.3}, "ground_state": {"method": "r²SCAN+U", "program": "dft", "energy_above_hull_meV_per_atom": 0, "magnetic_order": "antiferromagnetic"}, "notes_on_the_results": {"notes": ["In the calculated order, spins are opposed in half of the Mn–Mn pairs at 5.52 Å and in none at 7.79 Å. The real crystal's pattern can be another.", "It isn't an altermagnet, since a translation takes one spin's atoms to the other's, which makes the two spins' bands the same at every k-point. Of the orders that were searched, the best altermagnet lies 1.3 meV per Mn higher. That compares the best order of each sort on the structure and k-points of the search's rougher runs, and so leaves out what each gains by relaxing."]}}